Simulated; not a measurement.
{"formula": "BeSnAsP", "space_group": "I2_12_12_1", "property": "surface energy and band edges", "of": {"face": "(0 0 1)", "termination": "half a plane of As, with BeSn at 1.44 Å beneath it as cut"}, "method": {"name": "r²SCAN on a slab, with HSE06 for the band edges that are marked so", "program": "dft", "known_error": "In our tests on ten faces, ionisation energies were on average 0.4 eV off in HSE06 and 0.8 in r²SCAN, and up to 1.1 and 1.7 too low (MgO), and seven faces' affinities 0.3 and 0.4 eV off on average, and up to 0.9 and 1.2; the surface energy is untested."}, "notes": ["The band edges are the crystal's own, and leave out the face's states in the gap.", "The cut leaves half of one plane on each side, and a face that ends in a whole plane can have very different values.", "The cut breaks 6.6 Be–As (2.27 Å) and 6.6 Sn–As (2.59 Å) bonds per nm², for the two new faces together.", "The slab is bare and stoichiometric. A learned potential (PET-OMat) chose its cut and starting positions, from which r²SCAN relaxed it, with its middle held. A reconstruction may have been missed.", "The values leave out spin–orbit coupling."], "structure": {"cell": {"a": 5.509, "b": 5.508, "c": 11.087}, "sites": [["Be", "4c", 0, 0.25, 0.1321], ["Sn", "4c", 0, 0.25, 0.6268], ["As", "4b", 0.25, 0.443, 0], ["P", "4a", 0.2026, 0, 0.25]], "relaxed_in": "r²SCAN", "starting_structure": "a calculated one from the Open Quantum Materials Database", "slab": {"atoms": 64, "thickness_A": 22.2, "surface_cell": {"a": 5.51, "b": 11.02, "gamma": 90.0}}}, "values": {"surface_energy_J_per_m2": 0.92, "ionisation_energy_eV": 5.25, "electron_affinity_eV": 4.26, "ionisation_energy_hse06_eV": 5.44, "electron_affinity_hse06_eV": 4.06, "gap_at_face_eV": 0.44, "empty_surface_states_below_conduction_bottom_eV": 0.55, "tensile_surface_stress_averaged_over_directions_N_per_m": 1.1, "outer_atoms_move_out_from_slab_middle_A": {"As": 0.02}}, "ground_state": {"method": "r²SCAN", "program": "dft", "energy_above_hull_meV_per_atom": 8, "magnetic_order": "none"}, "notes_on_the_results": {"notes": ["Relaxing forms new As–As bonds of 2.52 Å.", "The remaining notes are on the crystal's structure and ground state.", "At its size, the gap in r²SCAN is typically 20 to 40% too narrow, by our tests, and can be under half the real one."]}, "run_times": {"this_property": ["The learned potential PET-OMat, first guess at the structure, which DFT may not use (8 atoms): 11 s on 4 vCPUs (AMD EPYC).", "The learned potential PET-OMat, screening and relaxations of candidate slabs, 3 runs (at most 128 atoms): from 67 s (1 face) to 7.4 min (14 faces) on 16 vCPUs (AMD EPYC), summing to 9.9 min.", "r²SCAN relaxation in a fixed cell, 6 runs (cell with vacuum): from 23 s (32 atoms, 8 k-points, 4 steps) to 57 s (64 atoms, 8 k-points, 5 steps) on 16 vCPUs (AMD EPYC), summing to 4.0 min.", "r²SCAN single point, 15 runs: from 11 s (48 atoms, 6 k-points, cell with vacuum) to 91 s (64 atoms, 49 k-points, cell with vacuum) on 16 vCPUs (AMD EPYC), summing to 9.9 min.", "r²SCAN single point, 4 runs: from 19 s (8 atoms, 225 k-points) to 35 s (32 atoms, 6 k-points, cell with vacuum) on 4 vCPUs (AMD EPYC), summing to 1.8 min.", "r²SCAN single point with band energies, 3 runs (cell with vacuum): from 62 s (48 atoms, 18 k-points, bands at 18 k-points) to 2.1 min (64 atoms, 18 k-points, bands at 18 k-points) on 16 vCPUs (AMD EPYC), summing to 4.2 min.", "r²SCAN single point with band energies, 2 runs (8 atoms, bands at 1 k-point): 11 s (5×5×5 k-mesh) and 11 s (128 k-points) on 4 vCPUs (AMD EPYC).", "HSE06 single point with band energies (8 atoms, 5×5×5 k-mesh, bands at 4 k-points): 24 s on 16 vCPUs (AMD EPYC).", "HSE06 single point, 3 runs (cell with vacuum): from 54 s (24 atoms, 9 k-points) to 1.9 min (48 atoms, 6 k-points) on 16 vCPUs (AMD EPYC), summing to 4.0 min.", "Together these used 8.8 vCPU-hours.", "These runs were for 4 cuts of its faces together."]}}